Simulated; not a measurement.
{"formula": "FeRhSe4", "space_group": "P2_1/c", "property": "magnetic ground state among collinear orders", "method": {"name": "r²SCAN", "program": "dft", "known_error": "On metals of V to Ni other than oxides and halides in our tests, it told rightly whether a magnet has a net moment or is an antiferromagnet in 82 of 96, made strong magnets' net moments 14% too large on average, and gave moments to 13 of 22 that have no magnetic order. Its competing phases and elements may have used any of our builds. Put on one zero, their energies agreed within 0.13 meV per atom in nine of ten, but about one magnetic run in fifty ended in another state."}, "notes": ["The moments are spins alone, and a site's is that within a sphere whose radius is about 0.4 of its atom's shortest bond.", "Plain r²SCAN's moments in the antiferromagnetic metals that we tested were about right where the measured ones are large, but 1 to 2 μB too high where those are about 2 μB or less. Plain r²SCAN also gives moments, small or large, to many metals that have no magnetic order.", "Without a U, r²SCAN can turn an insulating sulfide or selenide with moments into a metal, as r²SCAN did GaV₄S₈ in our tests, though most such metals had no gap in HSE06 either."], "caution": "Some of these results are doubtful; see the notes after them.", "structure": {"cell": {"a": 6.081, "b": 6.011, "c": 6.043, "beta": 89.41}, "sites": [["Fe", "2a", 0, 0, 0], ["Rh", "2d", 0.5, 0, 0.5], ["Se", "4e", 0.1196, 0.1191, 0.6186], ["Se", "4e", 0.3783, 0.6197, 0.6218]], "relaxed_in": "r²SCAN", "starting_structure": "a calculated one, made by putting other elements into a structure from the Materials Project or the Crystallography Open Database and relaxing it with the learned potential PET-OMat"}, "values": {"magnetic_order": "antiferromagnetic", "kind_of_order_is_decided_in_this_method": true, "net_moment_μB_per_formula_unit": 0.0, "site_moments_μB": {"Fe": [2.96, -2.96]}, "list_of_orders": [{"order": "the ground state's order (spins opposed in all of the Fe–Fe pairs at 4.26 Å and none at 6.08 Å)", "energy_meV_per_magnetic_atom": -18.4}, {"order": "spins opposed in all of the Fe–Fe pairs at 4.26 Å and all at 6.08 Å", "energy_meV_per_magnetic_atom": -1.6}, {"order": "parallel spins", "energy_meV_per_magnetic_atom": 0}, {"order": "spins opposed in none of the Fe–Fe pairs at 4.26 Å and all at 6.08 Å", "energy_meV_per_magnetic_atom": 30}]}, "ground_state": {"method": "r²SCAN", "program": "dft", "energy_above_hull_meV_per_atom": 66}, "notes_on_the_results": {"notes": ["By their coarse meshes of k-points, the list's energies can be several meV off.", "Spins are opposed in all of the Fe–Fe pairs at 4.26 Å and in none at 6.01 Å. The spins form alternating (001) layers, 3.0 Å apart.", "This is the lowest state found from 23 collinear starts. The list's distances and energies, per Fe, are from rougher runs with fewer k-points, on one structure close to the final one. With the two compared states relaxed and with the full k-points, this state lies 15.8 meV per Fe below parallel spins. The list leaves out further states, from +42 up."]}}